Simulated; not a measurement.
{"formula": "CaPdTe", "space_group": "P-6m2", "property": "band gap", "method": {"name": "HSE06, without phonons or spin–orbit coupling, but for the values that name the coupling", "program": "dft", "known_error": "In our tests HSE06 closed several narrow gaps, of up to 0.3 eV, and an optical one of 0.75 eV. A zero can also be false where the real crystal has a lower symmetry."}, "notes": ["The calculation keeps the crystal's symmetry, so it could miss a gap that needs orbitals or charges to order, or atoms to pair."], "structure": {"cell": {"a": 4.547, "c": 4.108}, "sites": [["Ca", "1a", 0, 0, 0], ["Pd", "1d", "1/3", "2/3", 0.5], ["Te", "1f", "2/3", "1/3", 0.5]], "relaxed_in": "r²SCAN", "starting_structure": "a calculated one from the Alexandria database"}, "values": {"band_gap_eV": 0.0, "band_gap_with_spin_orbit_eV": 0.0}, "ground_state": {"method": "r²SCAN", "program": "dft", "energy_above_hull_meV_per_atom": 105, "band_gap_eV": 0.0, "band_gap_with_spin_orbit_eV": 0.0, "magnetic_order": "none"}, "notes_on_the_results": {"notes": ["The valence and conduction bands overlap, by at least 0.42 eV.", "When HSE06 is made self-consistent with spin–orbit coupling, any gap is still under 0.05 eV."]}, "run_times": {"this_property": ["HSE06 single point with band energies (3 atoms, 252 k-points, bands at 3 k-points): 9 s on 16 vCPUs (AMD EPYC).", "HSE06 single point (3 atoms, 252 k-points): 12 s on 16 vCPUs (Intel Xeon).", "HSE06+SOC single point with band energies (3 atoms, 252 k-points, bands at 2 k-points): 50 s on 16 vCPUs (AMD EPYC).", "Together these used 19 vCPU-minutes."]}}